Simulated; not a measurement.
{"formula": "Sc4Rh2PdZn", "space_group": "R-3m", "property": "Bader charges", "method": {"name": "r²SCAN, with Bader's analysis of the density", "program": "our DFT code", "known_error": "In our tests on over 100 crystals, our DFT code's and VASP's mean charges of an element differed by 0.01 e in the median, and by about 0.3 e at most, in perchlorates, where our DFT code's match a calculation with all the electrons."}, "notes": ["A Bader charge is not an oxidation state: in a salt it's usually smaller, and in an alloy it also counts how the atoms share the space.", "Our own script averages the atoms' charges, and gives any maximum of the density on a bond between two like atoms of a non-metal or metalloid to those atoms.", "Electrons between the atoms, as in an electride, count as an atom's unless the density has a maximum there."], "values": {"mean_charges_e": {"Sc": 1.56, "Rh": -1.9, "Pd": -1.52, "Zn": -0.9}, "mean_basin_volumes_Å3": {"Sc": 10.8, "Rh": 26.1, "Pd": 23.5, "Zn": 19.9}}, "structure": {"cell": {"a": 4.603, "c": 22.659}, "sites": [["Sc", "6c", 0, 0, 0.1241], ["Sc", "6c", 0, 0, 0.3744], ["Rh", "6c", 0, 0, 0.2497], ["Pd", "3a", 0, 0, 0], ["Zn", "3b", 0, 0, 0.5]], "relaxed_in": "r²SCAN", "starting_structure": "a calculated one from the Alexandria database"}, "ground_state": {"method": "r²SCAN", "program": "our DFT code", "energy_above_hull_meV_per_atom": 29, "magnetic_order": "none"}, "run_times": {"this_property": ["Our DFT code, r²SCAN single point with Bader charges (8 atoms, 864 k-points): 29 s on 4 vCPUs (AMD EPYC)."]}}